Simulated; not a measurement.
{"title": "Selective deposition: binding and first reactions of Hthd [2,2,6,6-tetramethyl-3,5-heptanedione (enol)] on bare Cu(111)", "notation": "A star marks what is bound to the surface. thd is 2,2,6,6-tetramethyl-3,5-heptanedionato.", "series": [{"series": "Selective deposition: Hthd [2,2,6,6-tetramethyl-3,5-heptanedione (enol)] on each surface", "what_changes": "the surface"}, {"series": "Selective deposition: each inhibitor on bare Cu(111)", "what_changes": "the inhibitor"}], "method": {"slab": "The slab was cut from the bulk crystal, with 4 atomic layers. The lowest 2 are held at the bulk's places. Its pattern was then repeated in a wider cell. For this record DFT relaxed all but the 54 held atoms of the slab's 108 (Cu₁₀₈), in a periodic cell of 13.08 by 13.08 Å at 120° (1.48 nm²) that is 30 Å high.", "dft": "Plane-wave PAW DFT, with a cutoff of 540 eV (around which the plane waves fade out), a 3×3 mesh of k-points shifted from Γ by 0.5 and 0.5 of a step, Gaussian smearing of 0.2 eV and a dipole correction. Each gas is one molecule in a box, at the same cutoff. Structures were converged on r²SCAN+rVV10's own forces, to 0.03 eV/Å unless a doubt says otherwise, by our optimiser, in which a learned potential only chooses the next point. Each energy is then a single point with a search for lower electronic states, magnetic ones included. The values in optB88-vdW, rev-vdW-DF2 and RPBE are such single points on r²SCAN+rVV10's structures, and not those methods' own minima or saddles. RPBE has no dispersion term, so can put a state that dispersion binds, as it does a large adsorbed molecule, far too high.", "search_for_poses": "Poses of the whole molecule were proposed by the learned potential PET-MAD-S 1.6.0 and another learned potential, from 240 starts and by brief heating. DFT relaxed 6 of the lowest. The bound state is the lowest that stayed whole, of those and of the reactions' own starts, and a lower one may exist.", "search_for_reactions": "The sorts of reaction were chosen by rule, from the molecule's groups and the face's sites. Each was searched with the potential PET-MAD (PET-MAD-S 1.6, learned from r²SCAN without spin), with D3(BJ) added, from many docked starts at a few sites of each kind and from the lowest poses, by climbing from half-made bonds and by driving them. DFT followed the likeliest paths of the likeliest sorts, going by their tops and by how firmly their products are held. A product is its own path's, and a lower one may lie at another site. A saddle has a negative curvature in DFT, and was followed down on both sides. No barrier was searched for between the gas, the bound state and a path's own start. A lower path, or another reaction altogether, may exist.", "warnings": "The optimiser's points go through the program's interface for dynamics, which can warn of a trajectory's energy whenever the search jumps to an unrelated structure. A real change of electronic state at a given structure shows against its single point, and is then listed as a doubt.", "states": "All of these are r²SCAN+rVV10's, unless a key names another method. An atom's number is its place in the cell, and a bonded neighbour is any atom within about 1.3 times the sum of the covalent radii, which at a saddle can be a mere contact. Energies count from the surface before the step, with any arriving gas far away. An imaginary wavenumber is from DFT's curvature along a direction that the optimiser's model gave, so its size is a lower limit. Where a molecule has no bound empty level, its LUMO is a state of its box. A d band's centre is taken from 10 eV below the Fermi level to 5 eV above. The dipole is the whole cell's, and is positive where its positive end is on top. Lists of vibrations hold the other atoms still, and so can give a smaller imaginary one. Positions are those of the molecule and the atoms that hold it, with the vacuum along +z."}, "known_errors": ["This method's transition states missed our check against measurements: r²SCAN+rVV10 put 18 of 19, mostly of small molecules on silicon and metals, lower against the gas than experiments do, and was off by 0.38 eV on average (76% of their mean size, or 3.7 decades in a rate at 250 °C), and rev-vdW-DF2 by 0.30 eV (59%). A second check judged r²SCAN+rVV10's mean errors by pass marks that we fixed beforehand. Its measurements are mostly of small molecules, and its desorptions mostly of weakly bound ones, near 200 K. The 55 free-energy barriers to desorption from metals were 22% off, mostly too high, which passes, but is no better than guessing one value for all (rev-vdW-DF2 was 30% off, mostly too low, and misses). Without Au and Ag r²SCAN+rVV10's error is 32%, which would miss. The 31 on bare oxides and graphite were 18% off, which passes (rev-vdW-DF2 was 29% off, and misses). The 20 prefactors of desorption were 1.5 decades off, mostly too high, which only just passes, but is no better than guessing one value for all. The 16 free-energy barriers to a first reaction on metals were 26% off, mostly too low, which misses (rev-vdW-DF2 was 26% off, mostly too low, and misses). The 14 free-energy barriers to a layer's decomposition on metals were 51% off, mostly too high, which misses, and is no better than guessing one value for all (rev-vdW-DF2 was 50% off, and misses). The worst was four times too high, in a perfect layer that left its fragments no free site, and 3 more layers gave no value. The 10 chances that a precursor reacts at a collision were 4.2 decades off, too high in 8, which misses, and is no better than guessing one value for all (rev-vdW-DF2 was 4.0 decades off, too high in 8, and misses). About half of those references are our estimates from the dose that saturates a face, whereas the calculation is for its best site. The 12 chances that H₂ or CH₄ reacts at a collision with a metal were 1.6 decades off, too high in 12, which passes (rev-vdW-DF2 was 1.0 decades off, too high in 10, and passes). The 43 full layers' densities were 27% off, which misses. On metals the outcome was right for 42 of 43 molecules that react on heating, and 18 of 27 that leave whole, which misses. Another 5 of its slowest cases hadn't ended. No rate was checked for a precursor of Mo, Ru or Hf, on a native oxide, or for any precursor on a layer.", "In r²SCAN+rVV10, 39 bound states moved by 0.02 eV on average (1% of the binding), and by 0.2 eV at most. The tops of 34 fastest reactions moved by 0.11 eV (11% of the barrier): four were lower by 0.1 to 0.5 eV, and three were higher, the worst by 0.8 and 1.2 eV. Once a slower reaction's top fell by 0.5 eV, which made it the fastest. Both searches share their potentials and their rules for sites, so they can miss the same path.", "Outside the rates, energies are electronic ones, extrapolated to no smearing, with no zero-point, thermal or entropy terms and no spin–orbit coupling. They hold for this slab and coverage, and the slab's size wasn't varied for this case.", "The face is one ideal slab, without steps, defects or impurities other than any that its description names, and it carries one such molecule in each cell.", "These are calculated steps on ideal slabs, and no forecast of whether or where a film grows, even where the methods agree. A rule that we built on such steps called 22 of 50 published cases of selective deposition rightly (44%), where always saying “no selectivity” gets 25."], "binding": {"value": {"quantity": "adsorption energy, which is negative where it binds. With its sign turned it's the barrier to desorption, if none lies in the way of adsorption", "eV": {"r²SCAN+rVV10": -1.01, "optB88-vdW": -0.93, "rev-vdW-DF2": -0.69, "RPBE": 0.87}, "agreement": "The slab's 3 methods with dispersion agree on the sign, and span 0.32 eV, or 32% of r²SCAN+rVV10's value. RPBE, without dispersion, has the opposite sign to r²SCAN+rVV10."}, "relaxed_poses_above_the_lowest_in_r²SCAN+rVV10_eV": "0.00, 0.00, 0.00, 0.00, 0.00, 0.02. These are the relaxations' own energies, before any search for a lower magnetic state.", "held_by": "no bond or hydrogen bond, going by distances", "shortest_distances_Å": {"its O to the face's Cu": 2.36}, "states": {"the surface alone": {"bonded_neighbours_Å": {"Cu102": "9 Cu at 2.50 to 2.52", "Cu106": "9 Cu at 2.50 to 2.52"}, "bader_charges_e": {"Cu102": -0.03, "Cu106": -0.02}, "work_function_eV": 4.94, "d_band_centres_from_the_fermi_level_eV": {"Cu102": -2.64, "Cu106": -2.64}, "dipole_e_Å": 0.01}, "the free molecule": {"bonded_neighbours_Å": {"O114": "C113 1.25", "H125": "C111 1.09"}, "bader_charges_e": {"O114": -1.2, "H125": 0.0}, "homo_lumo_gap_eV": {"r²SCAN+rVV10": 4.04}}, "the bound molecule": {"bonded_neighbours_Å": {"Cu102": "9 Cu at 2.53 to 2.56", "Cu106": "9 Cu at 2.49 to 2.54", "O114": "C113 1.27", "H125": "C111 1.10"}, "bader_charges_e": {"Cu102": 0.12, "Cu106": 0.0, "O114": -1.22, "H125": -0.02, "sum over the atoms from the gas": -0.08}, "work_function_eV": 3.86, "dipole_e_Å": 0.89}}, "vibrations": {"method": "r²SCAN+rVV10, harmonic, with imaginary wavenumbers written as negative", "moving_atoms": "C11H20O2", "zero_point_energy_less_the_reactants_eV": -0.05, "wavenumbers_per_cm": [3211, 3111, 3107, 3104, 3103, 3101, 3097, 3095, 3094, 3069, 3066, 3057, 3054, 3019, 3019, 2984, 2970, 2967, 2941, 2701, 1615, 1556, 1501, 1500, 1491, 1490, 1482, 1477, 1467, 1464, 1460, 1457, 1455, 1454, 1447, 1411, 1408, 1379, 1378, 1377, 1371, 1328, 1294, 1263, 1228, 1224, 1207, 1204, 1154, 1147, 1043, 1038, 1032, 1030, 1029, 956, 952, 951, 946, 944, 935, 933, 877, 826, 822, 769, 750, 715, 592, 546, 485, 469, 396, 382, 372, 367, 348, 318, 317, 291, 275, 271, 262, 246, 242, 233, 206, 193, 129, 128, 89, 69, 58, 51, 50, 43, 26, 21, 15]}, "positions_Å": "Cu102 2.91 10.06 12.24; Cu106 5.10 8.80 12.12; C109 4.61 10.39 17.53; C110 4.72 10.51 16.00; C111 5.32 9.23 15.44; C112 5.62 11.70 15.64; C113 3.32 10.74 15.43; O114 2.84 9.92 14.59; C115 2.55 11.84 15.89; C116 1.21 11.94 15.59; O117 0.62 11.03 14.83; C118 0.30 13.02 16.15; C119 0.28 12.87 17.69; C120 -1.12 12.87 15.61; C121 0.86 14.40 15.78; H122 4.24 11.31 17.98; H123 5.60 10.18 17.94; H124 3.94 9.58 17.81; H125 5.43 9.29 14.35; H126 4.69 8.36 15.65; H127 6.31 9.06 15.86; H128 5.24 12.64 16.04; H129 5.70 11.82 14.55; H130 6.62 11.54 16.03; H131 2.99 12.56 16.56; H132 1.37 10.38 14.58; H133 1.26 13.02 18.12; H134 -0.40 13.62 18.10; H135 -0.09 11.88 17.98; H136 -1.75 13.66 16.02; H137 -1.13 12.98 14.52; H138 -1.55 11.91 15.85; H139 0.20 15.18 16.17; H140 0.91 14.52 14.69; H141 1.86 14.56 16.18"}, "reactions": [{"sort": "scission of its O–H bond", "equation": "Hthd → thd* + H*, by O–H scission", "reacting_bonds": {"where_the_path's_search_began": "with the molecule's H brought to a Cu atom bonded to nine Cu, and its O to a Cu atom bonded to nine Cu", "bonds_to_break": ["O117–H132"], "pairs_that_the_search_drew_together": ["H132–Cu82", "O114–Cu83"]}, "outcome": "One saddle was found on the path.", "values": [{"quantity": "barrier, from the bound molecule to the highest saddle", "eV": {"r²SCAN+rVV10": 1.04, "optB88-vdW": 1.18, "rev-vdW-DF2": 1.14, "RPBE": 1.29}, "agreement": "The slab's 3 methods with dispersion span 0.14 eV, or 13% of r²SCAN+rVV10's value."}, {"quantity": "energy of the highest saddle, from the reactants apart", "eV": {"r²SCAN+rVV10": 0.03, "optB88-vdW": 0.24, "rev-vdW-DF2": 0.45, "RPBE": 2.16}, "agreement": "The slab's 3 methods with dispersion agree on the sign, and span 0.42 eV."}, {"quantity": "reaction energy with all the products on the surface, from the reactants apart", "eV": {"r²SCAN+rVV10": -1.32, "optB88-vdW": -0.76, "rev-vdW-DF2": -0.55, "RPBE": 1.51}, "agreement": "The slab's 3 methods with dispersion agree on the sign, and span 0.77 eV, or 58% of r²SCAN+rVV10's value. RPBE, without dispersion, has the opposite sign to r²SCAN+rVV10."}], "states": [{"state": "the path's start", "is": "a minimum", "energy_eV": -0.66, "lengths_Å": {"O117–H132": 0.97, "H132–Cu82": 2.65, "O114–Cu83": 2.03}, "bonded_neighbours_Å": {"Cu82": "9 Cu at 2.49 to 2.55", "Cu83": "O114 2.03, 9 Cu at 2.54 to 2.57", "O114": "C113 1.24, Cu83 2.03", "O117": "H132 0.97, C116 1.34", "H132": "O117 0.97"}, "bader_charges_e": {"Cu82": 0.07, "Cu83": 0.21, "O114": -1.22, "O117": -1.18, "H132": 0.59, "sum over the atoms from the gas": -0.07}, "work_function_eV": 3.61, "dipole_e_Å": 1.1}, {"state": "the saddle", "is": "a saddle", "energy_eV": 0.03, "lengths_Å": {"O117–H132": 1.37, "H132–Cu82": 2.02, "O114–Cu83": 1.96}, "imaginary_wavenumber_per_cm": 1246, "bonded_neighbours_Å": {"Cu82": "O117 2.22, 9 Cu at 2.49 to 2.58", "Cu83": "O114 1.96, 9 Cu at 2.53 to 2.58", "O114": "C113 1.26, Cu83 1.96", "O117": "C116 1.30, Cu82 2.22", "H132": "Cu100 1.82"}, "bader_charges_e": {"Cu82": 0.18, "Cu83": 0.22, "O114": -1.23, "O117": -1.15, "H132": 0.13, "sum over the atoms from the gas": -0.53}, "work_function_eV": 4.06, "dipole_e_Å": 0.73, "other_bonds_since_the_reactants": "Cu100–H132 formed"}, {"state": "the path's end", "is": "a minimum", "energy_eV": -1.32, "lengths_Å": {"O117–H132": 4.34, "H132–Cu82": 1.73, "O114–Cu83": 3.47}, "bonded_neighbours_Å": {"Cu82": "H132 1.73, 9 Cu at 2.48 to 2.56", "Cu83": "O117 2.17, 9 Cu at 2.47 to 2.63", "O114": "C113 1.29, Cu102 2.10, Cu103 2.18", "O117": "C116 1.29, Cu83 2.17, Cu94 2.18, Cu98 2.23", "H132": "Cu100 1.72, Cu104 1.73, Cu82 1.73"}, "bader_charges_e": {"Cu82": 0.09, "Cu83": 0.13, "O114": -1.24, "O117": -1.24, "H132": -0.3, "sum over the atoms from the gas": -1.08}, "work_function_eV": 3.81, "dipole_e_Å": 0.93, "other_bonds_since_the_reactants": "Cu83–O117, Cu94–O117, Cu98–O117, Cu100–H132, Cu102–O114, Cu103–O114 and Cu104–H132 formed"}], "vibrations_at_its_top": {"method": "r²SCAN+rVV10, harmonic, with imaginary wavenumbers written as negative", "moving_atoms": "C11H20O2", "zero_point_energy_less_the_reactants_eV": -0.27, "wavenumbers_per_cm": [3245, 3102, 3100, 3100, 3099, 3097, 3093, 3092, 3091, 3088, 3056, 3054, 3048, 3020, 3020, 3015, 2975, 2964, 2955, 1569, 1519, 1510, 1504, 1497, 1491, 1486, 1477, 1476, 1462, 1461, 1456, 1455, 1449, 1413, 1409, 1391, 1378, 1372, 1369, 1367, 1284, 1255, 1228, 1227, 1213, 1208, 1189, 1147, 1043, 1038, 1032, 1022, 971, 955, 949, 944, 940, 936, 934, 916, 869, 822, 814, 764, 732, 714, 593, 569, 536, 475, 467, 389, 385, 381, 365, 351, 332, 322, 302, 285, 267, 262, 256, 235, 234, 207, 199, 186, 127, 109, 90, 73, 60, 40, 36, 25, 18, 13, -1252]}, "positions_Å": {"the saddle": "Cu82 -1.48 5.03 12.18; Cu83 -1.47 2.49 12.23; Cu100 -1.42 7.56 12.15; C109 -3.87 1.58 15.65; C110 -2.37 1.63 16.00; C111 -1.69 0.36 15.50; C112 -2.21 1.71 17.52; C113 -1.79 2.86 15.29; O114 -1.24 2.68 14.17; C115 -1.90 4.13 15.91; C116 -1.41 5.33 15.41; O117 -0.80 5.38 14.26; C118 -1.53 6.63 16.19; C119 -0.17 7.33 16.19; C120 -1.98 6.41 17.64; C121 -2.57 7.52 15.49; H122 -4.40 2.47 15.99; H123 -4.33 0.70 16.10; H124 -4.01 1.51 14.56; H125 -0.61 0.39 15.67; H126 -1.85 0.23 14.42; H127 -2.10 -0.51 16.00; H128 -2.82 2.50 17.97; H129 -1.17 1.87 17.81; H130 -2.54 0.76 17.97; H131 -2.36 4.15 16.88; H132 -0.70 6.44 13.40; H133 0.17 7.56 15.18; H134 -0.25 8.28 16.74; H135 0.59 6.72 16.67; H136 -1.99 7.37 18.16; H137 -2.99 6.00 17.70; H138 -1.30 5.75 18.17; H139 -2.68 8.46 16.04; H140 -3.55 7.03 15.43; H141 -2.26 7.77 14.47", "the path's end": "Cu82 -1.43 5.08 12.13; Cu83 -1.39 2.53 12.16; Cu94 -3.66 3.84 12.17; Cu98 -3.70 1.26 12.19; Cu100 -1.46 7.57 12.18; Cu102 -3.66 -1.33 12.17; Cu103 -1.39 -0.01 12.16; Cu104 0.74 6.30 12.18; C109 -4.25 -2.04 15.54; C110 -2.92 -1.35 15.84; C111 -1.76 -2.24 15.39; C112 -2.81 -1.12 17.35; C113 -2.86 -0.05 15.02; O114 -2.88 -0.18 13.74; C115 -2.80 1.19 15.66; C116 -2.80 2.45 15.04; O117 -2.85 2.60 13.77; C118 -2.67 3.72 15.89; C119 -1.23 4.22 15.70; C120 -2.93 3.48 17.38; C121 -3.66 4.77 15.38; H122 -5.10 -1.42 15.84; H123 -4.31 -2.99 16.09; H124 -4.36 -2.27 14.47; H125 -0.79 -1.76 15.54; H126 -1.84 -2.50 14.33; H127 -1.77 -3.18 15.95; H128 -3.64 -0.52 17.73; H129 -1.87 -0.63 17.61; H130 -2.84 -2.08 17.85; H131 -2.77 1.18 16.73; H132 -0.72 6.32 13.10; H133 -1.01 4.39 14.65; H134 -1.10 5.16 16.23; H135 -0.51 3.50 16.09; H136 -2.87 4.44 17.90; H137 -3.93 3.06 17.55; H138 -2.19 2.82 17.83; H139 -3.58 5.67 16.00; H140 -4.69 4.41 15.41; H141 -3.44 5.07 14.35"}}, {"sort": "scission of one of its C–H bonds", "equation": "Hthd → C₁₁H₁₉O₂* + H*, by C–H scission", "reacting_bonds": {"where_the_path's_search_began": "at a C bonded to one C and three H, over one Cu atom", "bonds_to_break": ["C111–H125"], "pairs_that_the_search_drew_together": ["H125–Cu99", "C111–Cu99"]}, "outcome": "One saddle was found on the path.", "values": [{"quantity": "barrier, from the bound molecule to the highest saddle", "eV": {"r²SCAN+rVV10": 1.37, "optB88-vdW": 1.56, "rev-vdW-DF2": 1.46, "RPBE": 1.84}, "agreement": "The slab's 3 methods with dispersion span 0.19 eV, or 14% of r²SCAN+rVV10's value."}, {"quantity": "energy of the highest saddle, from the reactants apart", "eV": {"r²SCAN+rVV10": 0.36, "optB88-vdW": 0.63, "rev-vdW-DF2": 0.77, "RPBE": 2.7}, "agreement": "The slab's 3 methods with dispersion agree on the sign, and span 0.41 eV, or 114% of r²SCAN+rVV10's value. RPBE, without dispersion, has the same sign as r²SCAN+rVV10."}, {"quantity": "reaction energy with all the products on the surface, from the reactants apart", "eV": {"r²SCAN+rVV10": -0.39, "optB88-vdW": 0.08, "rev-vdW-DF2": 0.19, "RPBE": 2.22}, "agreement": "The slab's 3 methods with dispersion disagree on the sign, and span 0.58 eV, or 149% of r²SCAN+rVV10's value. RPBE, without dispersion, has the opposite sign to r²SCAN+rVV10."}], "states": [{"state": "the saddle", "is": "a saddle", "energy_eV": 0.36, "lengths_Å": {"C111–H125": 1.78, "H125–Cu99": 1.6, "C111–Cu99": 2.14}, "imaginary_wavenumber_per_cm": 811, "bonded_neighbours_Å": {"Cu99": "H125 1.60, C111 2.14, 9 Cu at 2.53 to 2.61", "C111": "H127 1.09, H126 1.09, C110 1.52, Cu99 2.14", "H125": "Cu99 1.60, Cu108 1.83, Cu89 1.84"}, "bader_charges_e": {"Cu99": 0.18, "C111": -0.18, "H125": -0.14, "sum over the atoms from the gas": -0.32}, "work_function_eV": 3.8, "dipole_e_Å": 0.95, "other_bonds_since_the_reactants": "Cu89–H125, Cu94–O114 and Cu108–H125 formed"}, {"state": "the path's end", "is": "a minimum", "energy_eV": -0.39, "lengths_Å": {"C111–H125": 3.07, "H125–Cu99": 1.74, "C111–Cu99": 2.14}, "bonded_neighbours_Å": {"Cu99": "H125 1.74, C111 2.14, 9 Cu at 2.46 to 2.63", "C111": "H127 1.11, H126 1.12, C110 1.55, Cu99 2.14, Cu82 2.27", "H125": "Cu108 1.69, Cu89 1.69, Cu99 1.74"}, "bader_charges_e": {"Cu99": 0.23, "C111": -0.32, "H125": -0.31, "sum over the atoms from the gas": -0.71}, "work_function_eV": 3.86, "dipole_e_Å": 0.89, "other_bonds_since_the_reactants": "Cu82–C111, Cu89–H125, Cu94–O114 and Cu108–H125 formed"}]}], "rates": {"about": "Rates are by transition-state theory, from each named method's energies on r²SCAN+rVV10's structures, with a value for each temperature. The spread is the range of the methods' logarithms. rev-vdW-DF2 and optB88-vdW are close kin, so their agreement shows little. Gases are ideal, with their translation, rigid rotation, symmetry number and spin. Calculated vibrations are r²SCAN+rVV10's harmonic ones, of the whole molecule and of the surface's light atoms that it engages. A small imaginary one counts as real, and any under 50 cm⁻¹ is raised to that. Estimated vibrations come from a rule of ours, which turns a gas's rigid motions into soft vibrations and is fitted to calculated ones, so their prefactors are only typical ones. On 919 calculated states, most of them outside that fit, it misses the free energy's thermal part by 12% on average (about 13-fold in a rate at 280 °C), and by far more with bulky ligands, so it's shifted to match a like calculated state where there is one. Every site is taken to cover 0.2 nm², to match the calculated one, to ignore its neighbours and to trap each molecule that strikes it while it's empty. Desorption follows from that by detailed balance. “At once” marks a constant over kT/h, about 10¹³ s⁻¹, where this theory fails and no spread is given. A reaction's rate is how fast an unreacted site is converted for good, if that were its only reaction. A product can fall back until its by-product leaves, or until a further step uses it up, which is assumed to take a second. Only the time that a site spends unreacted is counted, so a rate can exceed that step's. An H atom that splits off an arriving molecule on a metal is assumed not to return. The rate includes the wait for a molecule, so it can't exceed the collisions, and methods that all reach that limit may still differ on the barrier. Tunnelling, other conformers and a weakly bound molecule's free gliding are left out, so the spread isn't the whole error. These are single steps on an ideal face, and not rates of growth.", "celsius": [150, 250, 350, 450], "gas_pressure_Pa": 10, "log10_collisions_with_a_site_per_second": [4.3, 4.2, 4.2, 4.2], "the_whole_molecule": {"vibrations": "calculated", "entropy_of_adsorption_J_per_mol_K_at_250_C_and_1_bar": -175, "desorption": {"log10_prefactor_per_second_at_250_C": 17.1, "arrhenius_activation_energy_eV_at_250_C": {"r²SCAN+rVV10": 0.95, "rev-vdW-DF2": 0.63, "optB88-vdW": 0.87}, "log10_rate_constant_per_second": {"r²SCAN+rVV10": [5.8, 8.0, 9.5, 10.5], "rev-vdW-DF2": [9.6, 11.1, 12.0, 12.7], "optB88-vdW": [6.7, 8.7, 10.1, 11.0], "spread": [3.8, 3.1, 2.5, 2.2]}}, "log10_share_of_sites_taken_if_it_did_not_react": {"r²SCAN+rVV10": [-1.5, -3.8, -5.3, -6.3], "rev-vdW-DF2": [-5.4, -6.9, -7.9, -8.6], "optB88-vdW": [-2.5, -4.5, -5.9, -6.9], "spread": [3.9, 3.1, 2.6, 2.3]}}, "reactions": [{"equation": "Hthd → thd* + H*, by O–H scission", "note": "By r²SCAN+rVV10 at 250 °C its H could return within a second, so its rate holds only if that H is carried off.", "vibrations": "calculated", "over_its_transition_state_from_the_bound_molecule": {"log10_prefactor_per_second_at_250_C": 13.2, "arrhenius_activation_energy_eV_at_250_C": {"r²SCAN+rVV10": 0.88, "rev-vdW-DF2": 0.98, "optB88-vdW": 1.01}, "log10_rate_constant_per_second": {"r²SCAN+rVV10": [2.7, 4.7, 6.1, 7.1], "rev-vdW-DF2": [1.6, 3.8, 5.3, 6.4], "optB88-vdW": [1.1, 3.4, 5.0, 6.1], "spread": [1.6, 1.3, 1.1, 1.0]}}, "log10_reverse_rate_constant_per_second": {"r²SCAN+rVV10": [-1.7, 1.2, 3.3, 4.7], "rev-vdW-DF2": [2.4, 4.6, 6.1, 7.2], "optB88-vdW": [2.3, 4.5, 6.0, 7.1], "spread": [4.1, 3.4, 2.8, 2.5]}, "log10_chance_that_a_colliding_molecule_reacts_before_it_leaves": {"r²SCAN+rVV10": [-3.1, -3.3, -3.4, -3.4], "rev-vdW-DF2": [-8.1, -7.3, -6.8, -6.3], "optB88-vdW": [-5.6, -5.3, -5.1, -4.9], "spread": [5.0, 4.0, 3.4, 2.9]}, "log10_rate_per_site_per_second_if_it_were_the_only_reaction": {"r²SCAN+rVV10": [1.2, 1.0, 0.8, 0.8], "rev-vdW-DF2": [-3.8, -3.1, -2.6, -2.2], "optB88-vdW": [-1.4, -1.1, -0.9, -0.7], "spread": [5.0, 4.1, 3.4, 3.0]}}, {"equation": "Hthd → C₁₁H₁₉O₂* + H*, by C–H scission", "note": "By r²SCAN+rVV10 at 150 °C its H could return within a second, so its rate holds only if that H is carried off.", "vibrations": "calculated and estimated", "over_its_transition_state_from_the_bound_molecule": {"log10_prefactor_per_second_at_250_C": 13.2, "log10_rate_constant_per_second": {"r²SCAN+rVV10": [-1.2, 1.6, 3.4, 4.8], "rev-vdW-DF2": [-2.2, 0.7, 2.7, 4.2], "optB88-vdW": [-3.5, -0.3, 1.9, 3.5], "spread": [2.3, 1.9, 1.5, 1.3]}}, "log10_rate_per_site_per_second_if_it_were_the_only_reaction": {"r²SCAN+rVV10": [-2.7, -2.2, -1.8, -1.5], "rev-vdW-DF2": [-7.6, -6.2, -5.2, -4.4], "optB88-vdW": [-5.9, -4.8, -4.0, -3.4], "spread": [4.9, 4.0, 3.4, 2.9]}}]}, "run_times": ["placing of the adsorbate's starts, by geometry alone: 8 s on 4 vCPUs (Intel Xeon).", "relaxations with a learned potential, and not DFT, 2 runs (141 atoms): 1 to 44 s each on one shared H100.", "anneals by molecular dynamics, and relaxations with a learned potential, and not DFT, 3 runs (141 atoms): 28 to 96 s each on one shared H100.", "search for poses with the learned potential PET-MAD-S 1.6.0 and D3 (141 atoms): 1,591 s on 16 vCPUs (AMD EPYC).", "r²SCAN+rVV10 relaxation, with the learned potential PET-MAD choosing the steps, 9 runs (108 to 141 atoms): 88 to 919 s each on 32 vCPUs (AMD EPYC, Intel Xeon).", "r²SCAN+rVV10 single point, with a search for lower electronic states, 10 runs (108 to 141 atoms): 611 to 1,920 s each on 32 vCPUs (AMD EPYC, Intel Xeon).", "r²SCAN+rVV10 relaxation of a molecule in the DFT code, with the learned potential PET-MAD choosing the steps (33 atoms): 45 s on 16 vCPUs (AMD EPYC).", "r²SCAN+rVV10 single point of a molecule in the DFT code, with a search for lower electronic states (33 atoms): 26 s on 16 vCPUs (AMD EPYC).", "search for the step's paths with the learned potential PET-MAD and D3(BJ), 2 runs (141 atoms): 3,338 to 4,735 s each on 16 vCPUs (AMD EPYC).", "r²SCAN+rVV10 search for saddles and their ends in the DFT code, with the learned potential PET-MAD choosing the steps, 2 runs (141 atoms): 4,179 to 5,896 s each on 32 vCPUs (AMD EPYC, Intel Xeon).", "rev-vdW-DF2 single point of a molecule in the DFT code, with a search for lower electronic states (33 atoms): 28 s on 16 vCPUs (AMD EPYC).", "optB88-vdW single point of a molecule in the DFT code, with a search for lower electronic states (33 atoms): 21 s on 16 vCPUs (AMD EPYC).", "RPBE single point of a molecule in the DFT code, with a search for lower electronic states (33 atoms): 20 s on 16 vCPUs (AMD EPYC).", "rev-vdW-DF2 single point, with a search for lower electronic states, 2 runs (108 to 141 atoms): 302 to 656 s each on 32 vCPUs (AMD EPYC, Intel Xeon).", "optB88-vdW single point, with a search for lower electronic states, 2 runs (108 to 141 atoms): 452 to 625 s each on 32 vCPUs (AMD EPYC, Intel Xeon).", "RPBE single point, with a search for lower electronic states, 2 runs (108 to 141 atoms): 303 to 450 s each on 32 vCPUs (AMD EPYC).", "rev-vdW-DF2 single points on 3 structures in the DFT code, with a search for lower electronic states, 2 runs (141 atoms): 1,891 to 1,960 s each on 32 vCPUs (AMD EPYC, Intel Xeon).", "optB88-vdW single points on 3 structures in the DFT code, with a search for lower electronic states, 2 runs (141 atoms): 1,944 to 2,055 s each on 32 vCPUs (AMD EPYC).", "RPBE single points on 3 structures in the DFT code, with a search for lower electronic states, 2 runs (141 atoms): 1,874 to 2,013 s each on 32 vCPUs (AMD EPYC, Intel Xeon).", "r²SCAN+rVV10 force constants by finite differences in the DFT code, 9 runs (141 atoms): 4,003 to 8,521 s each on 32 vCPUs (AMD EPYC, Intel Xeon).", "r²SCAN+rVV10 force constants by finite differences in the DFT code (33 atoms): 1,453 s on 16 vCPUs (AMD EPYC)."]}